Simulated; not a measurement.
{"material": "amorphous Si₅₅N₃₈O₇ at 2.349 g/cm³", "family": "covalent amorphous films", "design": {"base": "Si", "second": "N", "second_percent": 38, "third": "O", "third_percent": 7, "fourth": null, "fourth_percent": 0, "packing": 85}, "nominal_atomic_percent": {"N": 38.0, "O": 7.0, "Si": 55.0}, "method": "One cell of this glass, which learned potentials quenched from the melt and DFT then relaxed. One cell's values scatter about the glass's. Springs hindered gas molecules from forming while it was hot, and where there is Si they also hinder any O from bonding to C or H. The density is an input. So fast a quench leaves far more dangling bonds than a real film has, and the composition may really crystallise or unmix. VASP then calculated the cells in r²SCAN+rVV10 at one k-point, without spin. A cell counts as relaxed if no force is over 0.15 eV/Å. A learned potential proposes how the ions follow a strain or a field, and directions in which it slides are pinned. That can leave one cell's modulus a fifth too high. The moduli are Voigt's averages, an upper bound. Neighbours are counted within 0.4 Å of the sum of their covalent radii but not across four-membered rings, and their means are over the atoms other than hydrogen. The mean bond length averages each kind of bond's median, and leaves out bonds to hydrogen. The formation energy is from the elements' crystals and molecules, whose runs had their own cutoff and k-meshes, with no correction. The electrons' responses are plain r²SCAN's. The spectrum is of independent electrons on a finer mesh, with the empty bands raised by HSE06's shift. The index is at 633 nm, from ε∞ in a finite field, with that spectrum's dispersion. A defect's absorption can pull a cell's index below √ε∞.", "check_against_measurements": {"summary": "Against measurements on deposited films, at their measured densities, this method's mean error, and its root-mean-square error in a change, were: Young's modulus 15% high and 31% (9 cases, and 4 with no value); index 31% high and 76% (10 cases, and 7 with no value); dielectric constant κ 4% low and 23% (13 cases, and 1 with no value). Over amorphous materials of all sorts, they were 1% high and 2% for 50 bond lengths, and 1% high and 13% for 53 coordination numbers. The index did no better than predicting no change. No formation energy or thermal conductivity was compared.", "properties": {"Young's modulus": {"bar": "missed, with an error in a change of 31%, against a bar of 22% and 143% for predicting no change", "least_change_taken_as_resolved": "37%"}, "dielectric constant κ": {"bar": "missed, with an error in a change of 23%, against a bar of 15% and 40% for predicting no change", "least_change_taken_as_resolved": "27%"}, "mean bond length": {"bar": "missed, with an error in a change of 2.7% among films, against a bar of 2% and 22% for predicting no change", "least_change_taken_as_resolved": "4%"}, "mean coordination number": {"bar": "missed, with an error in a change of 13% (15% among films), against a bar of 10% and 69% for predicting no change", "least_change_taken_as_resolved": "17%"}}, "failed": {"refractive index": "an error in a change of 76%, against a bar of 3.5% and 18% for predicting no change"}}, "atoms_in_the_cell": {"N": 38, "O": 7, "Si": 55}, "density_g_per_cm3": 2.349, "youngs_modulus_gpa": 141.412, "mean_coordination": 3.42, "mean_bond_length_angstrom": 1.922, "formation_energy_ev_per_atom": -0.833, "pressure_gpa": -7.619, "bulk_modulus_gpa": 79.521, "shear_modulus_gpa": 58.745, "failures": [], "structure_from_the_learned_potential": {"cubic_cell_side_angstrom": 11.566, "positions_angstrom": {"N": [[5.048, 10.757, 2.216], [3.219, 8.799, 1.732], [5.775, 10.756, 10.914], [7.591, 1.207, 4.518], [1.833, 6.582, 4.615], [1.795, 9.417, 4.692], [2.748, 3.772, 4.252], [7.71, 8.427, 4.417], [4.868, 9.376, 8.572], [3.026, 5.057, 6.817], [0.33, 5.227, 2.904], [3.09, 4.796, 2.059], [6.013, 7.687, 6.641], [5.406, 2.148, 10.9], [6.145, 1.995, 6.402], [4.731, 3.555, 8.569], [2.506, 11.406, 2.744], [4.568, 0.672, 4.524], [9.234, 7.487, 6.81], [5.897, 8.151, 2.199], [8.682, 7.772, 1.703], [3.195, 7.91, 6.74], [9.193, 5.81, 4.436], [5.103, 0.641, 8.495], [4.438, 2.088, 2.144], [3.327, 2.103, 6.595], [0.253, 8.035, 2.562], [7.705, 10.067, 1.674], [6.488, 8.008, 10.368], [4.547, 6.548, 0.286], [10.864, 8.161, 5.097], [3.499, 10.722, 6.581], [4.573, 6.513, 8.847], [4.66, 8.998, 4.497], [6.901, 0.868, 1.141], [6.298, 4.944, 10.399], [0.522, 6.736, 7.178], [6.23, 10.581, 6.199]], "O": [[8.482, 9.537, 8.882], [10.928, 2.144, 6.324], [7.609, 0.938, 9.791], [10.897, 9.393, 7.793], [9.513, 2.216, 8.568], [9.462, 11.548, 7.142], [10.073, 11.451, 9.642]], "Si": [[1.53, 11.161, 4.22], [9.21, 7.482, 5.053], [9.747, 10.462, 8.351], [3.262, 9.251, 5.599], [6.245, 10.886, 1.032], [9.055, 9.262, 0.734], [9.806, 3.255, 11.368], [5.008, 3.713, 10.311], [10.898, 8.028, 6.846], [4.972, 10.743, 7.524], [5.933, 4.867, 3.361], [9.219, 1.306, 9.925], [7.694, 4.909, 4.958], [8.576, 0.285, 1.36], [5.863, 2.212, 1.046], [8.846, 6.069, 7.768], [11.321, 5.125, 10.101], [11.167, 5.251, 7.701], [7.279, 3.948, 1.706], [4.552, 5.085, 7.744], [4.631, 7.876, 7.731], [10.782, 11.1, 3.718], [9.381, 6.321, 1.06], [10.531, 4.662, 3.897], [0.085, 6.505, 1.713], [3.98, 3.588, 2.994], [3.339, 5.069, 0.335], [0.058, 3.643, 6.004], [7.901, 4.807, 11.199], [2.152, 6.55, 6.372], [3.198, 0.598, 5.642], [5.194, 9.257, 10.268], [1.468, 6.373, 11.325], [5.601, 6.505, 10.29], [9.54, 1.643, 7.039], [4.128, 0.509, 2.879], [5.487, 6.537, 1.841], [4.839, 2.129, 7.553], [11.237, 9.624, 1.95], [7.708, 2.487, 5.773], [0.801, 8.035, 4.212], [6.147, 0.578, 5.301], [9.304, 6.434, 10.145], [2.092, 10.203, 1.508], [1.971, 5.166, 3.473], [9.427, 3.19, 2.321], [8.197, 8.519, 10.158], [2.504, 3.543, 5.971], [6.247, 8.939, 5.432], [5.997, 0.734, 10.012], [3.403, 8.082, 0.106], [7.518, 8.55, 2.676], [6.602, 5.983, 6.754], [9.014, 1.076, 3.454], [4.599, 9.165, 2.768]]}}, "structure_relaxed_by_dft": {"cubic_cell_side_angstrom": 11.566, "positions_angstrom": {"N": [[5.062, 10.721, 2.197], [3.188, 8.735, 1.818], [5.822, 10.762, 10.904], [7.611, 1.188, 4.525], [1.822, 6.565, 4.623], [1.802, 9.406, 4.678], [2.763, 3.793, 4.246], [7.71, 8.406, 4.413], [4.884, 9.37, 8.573], [3.034, 5.05, 6.812], [0.332, 5.248, 2.873], [3.102, 4.794, 2.03], [6.022, 7.674, 6.64], [5.412, 2.141, 10.9], [6.12, 1.981, 6.368], [4.745, 3.547, 8.533], [2.498, 11.374, 2.692], [4.564, 0.633, 4.492], [9.233, 7.466, 6.81], [5.897, 8.124, 2.201], [8.681, 7.724, 1.699], [3.219, 7.897, 6.73], [9.171, 5.8, 4.411], [5.121, 0.637, 8.487], [4.429, 2.066, 2.137], [3.326, 2.082, 6.566], [0.21, 8.024, 2.588], [7.725, 10.035, 1.683], [6.491, 8.016, 10.383], [4.708, 6.384, 0.303], [10.866, 8.112, 5.11], [3.51, 10.709, 6.572], [4.608, 6.498, 8.851], [4.677, 8.989, 4.498], [6.904, 0.862, 1.148], [6.361, 4.911, 10.319], [0.533, 6.761, 7.191], [6.225, 10.567, 6.194]], "O": [[8.467, 9.566, 8.93], [10.899, 2.18, 6.355], [7.625, 0.969, 9.793], [10.859, 9.408, 7.805], [9.521, 2.234, 8.612], [9.412, 0.016, 7.176], [10.095, 11.475, 9.647]], "Si": [[1.485, 11.161, 4.173], [9.207, 7.476, 5.055], [9.726, 10.49, 8.371], [3.269, 9.24, 5.584], [6.284, 10.868, 1.039], [9.099, 9.263, 0.763], [9.831, 3.315, 11.441], [5.033, 3.697, 10.274], [10.889, 8.038, 6.855], [4.982, 10.734, 7.522], [5.912, 4.868, 3.331], [9.242, 1.322, 9.991], [7.658, 4.932, 4.92], [8.607, 0.362, 1.337], [5.859, 2.195, 1.056], [8.835, 6.073, 7.788], [11.347, 5.224, 10.13], [11.185, 5.268, 7.71], [7.268, 3.946, 1.686], [4.563, 5.088, 7.728], [4.643, 7.866, 7.745], [10.708, 11.008, 3.89], [9.373, 6.248, 1.088], [10.533, 4.666, 3.864], [0.102, 6.546, 1.674], [3.975, 3.575, 2.975], [3.392, 5.136, 0.304], [0.045, 3.648, 5.998], [7.932, 4.777, 11.195], [2.155, 6.551, 6.376], [3.193, 0.571, 5.612], [5.196, 9.272, 10.281], [1.529, 6.482, 11.303], [5.629, 6.485, 10.325], [9.509, 1.674, 7.076], [4.118, 0.467, 2.84], [5.413, 6.541, 1.85], [4.833, 2.113, 7.534], [11.249, 9.645, 1.991], [7.683, 2.482, 5.757], [0.788, 8.021, 4.215], [6.146, 0.555, 5.267], [9.293, 6.438, 10.118], [2.026, 10.114, 1.522], [1.978, 5.183, 3.453], [9.402, 3.127, 2.376], [8.205, 8.54, 10.204], [2.495, 3.534, 5.967], [6.256, 8.924, 5.422], [6.018, 0.737, 10.016], [3.093, 8.68, 0.006], [7.52, 8.523, 2.661], [6.613, 5.988, 6.749], [9.054, 1.032, 3.464], [4.585, 9.131, 2.761]]}}, "run_times": ["melt and quenches on learned NEPs in LAMMPS, and an anneal on PET-MAD-S 1.6, 6 runs (100 atoms): 2,202 to 4,108 s each on 4 vCPUs (AMD EPYC, Intel Xeon).", "r²SCAN+rVV10 relaxation in VASP, 6 runs (100 atoms): 453 to 861 s each on 16 vCPUs (AMD EPYC, Intel Xeon).", "r²SCAN response to a field in VASP, 3 runs (100 atoms): 1,033 to 2,479 s each on 16 vCPUs (AMD EPYC, Intel Xeon).", "r²SCAN response to a field in VASP (again, by damped steps, as the Born charges had missed their sum rule), 3 runs (100 atoms): 3,086 to 4,897 s each on 16 vCPUs (AMD EPYC, Intel Xeon).", "r²SCAN+rVV10 force constants in VASP, 3 runs (100 atoms): 529 to 1,440 s each on 16 vCPUs (AMD EPYC).", "r²SCAN+rVV10 elastic constants in VASP, 6 runs (100 atoms): 1,012 to 2,833 s each on 16 vCPUs (AMD EPYC).", "HSE06 levels in VASP, 4 runs (100 atoms): 105 to 225 s each on 16 vCPUs (AMD EPYC, Intel Xeon).", "r²SCAN optical spectrum in VASP, 4 runs (100 atoms): 471 to 912 s each on 16 vCPUs (AMD EPYC, Intel Xeon).", "r²SCAN response to a field in VASP, with no result: 2,130 s on 16 vCPUs (AMD EPYC)."]}